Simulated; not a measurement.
{"formula": "RbAgLaBr5", "space_group": "C2/c", "property": "band gap", "method": {"name": "HSE06, without phonons or spin–orbit coupling, but for the values that name the coupling", "program": "dft"}, "notes": ["The change that spin–orbit coupling makes to the gap is from HSE06 made self-consistent with it."], "values": {"band_gap_eV": 4.4, "gap_type": "direct", "valence_top_at": "Γ", "conduction_bottom_at": "Γ", "least_direct_gap_eV": 4.4, "band_gap_with_spin_orbit_eV": 4.34, "least_direct_gap_with_spin_orbit_eV": 4.34}, "structure": {"cell": {"a": 9.168, "b": 12.812, "c": 10.489, "beta": 108.32}, "sites": [["Rb", "4e", 0, 0.3713, 0.25], ["Ag", "4e", 0, 0.6729, 0.25], ["La", "4a", 0, 0, 0], ["Br", "4e", 0, 0.1037, 0.25], ["Br", "8f", 0.132, 0.1984, 0.6169], ["Br", "8f", 0.1835, 0.4284, 0.9659]], "relaxed_in": "r²SCAN+rVV10", "starting_structure": "a calculated one from the Alexandria database"}, "ground_state": {"method": "r²SCAN+rVV10", "program": "dft", "energy_above_hull_meV_per_atom": 94, "band_gap_eV": 3.62, "magnetic_order": "none"}, "notes_on_the_results": {"on_the_method": {"known_error": "In our tests on ten ionic halides to which it gave 4 to 6 eV, HSE06 was 1.1 to 2.6 eV narrower than the measured band gap."}}, "run_times": {"this_property": ["HSE06 single point with band energies, 2 runs (16 atoms, bands at 5 k-points): 31 s (8 k-points) and 34 s (12 k-points) on 16 vCPUs (Intel Xeon).", "r²SCAN+SOC single point with band energies (16 atoms, 12 k-points, with a search for the band edges over many further k-points): 53 s on 16 vCPUs (Intel Xeon).", "HSE06+SOC single point with band energies (16 atoms, 8 k-points, bands at 1 k-point): 1.7 min on 32 vCPUs (Intel Xeon).", "r²SCAN single point (16 atoms, 18 k-points): 20 s on 4 vCPUs (Intel Xeon).", "r²SCAN single point (16 atoms, 84 k-points): 16 s on 16 vCPUs (Intel Xeon).", "r²SCAN single point with band energies, 2 runs (16 atoms, 18 k-points): 9 s (bands at 19 k-points) and 20 s (bands at 53 k-points) on 16 vCPUs (Intel Xeon).", "Together these used 99 vCPU-minutes."]}}